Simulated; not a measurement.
{"series": "Capture at the (0/-1) level of P_Ge in germanium, alone and with a neighbouring defect", "what_changes": "the neighbour", "about": "These values are gathered from the members' own records, and the series may have further members that aren't given here. A pair of members is compared in the methods that have both. The methods disagree on it if two put it in opposite orders, each by more than any stated margin, and it's otherwise too close to tell if one is within that margin. Signs are counted likewise. A percentage is null where the mean size is within the margin. Agreement between methods doesn't show that they're right.", "quantities": [{"quantity": "the level above the valence band, in eV", "methods_and_checks": ["DFT, in supercells of 120 to 224 sites, with the screened hybrid HSE06, r²SCAN with 1/ε∞ of exact exchange (DD-r²SCAN), the middle-range hybrid HISS and plain r²SCAN. Each has its own band edges and its own curves, along the line between the two charges' minima. A small v is a vacancy. HSE06's levels passed their lab check, missing 55 measured ones, mostly in Si, Ge and GaN, by 0.13 eV on average (10% of the gap), while HISS's and r²SCAN's failed it. HSE06's differences within a host missed by 0.14 eV, nearly their own mean size, its only three in oxides were about 0.4 eV too shallow, and no gate oxide or silicon nitride was checked."], "members": [{"member": "P_Ge–v_Ge", "note": "Its own record has further notes.", "HSE06": 0.16, "DD-r²SCAN": 0.16}, {"member": "C_Ge–P_Ge", "note": "Its own record has further notes.", "HSE06": 0.58, "DD-r²SCAN": 0.56, "HISS": 0.85}]}, {"quantity": "the mean of the two charges' relaxation energies, in eV", "methods_and_checks": ["DFT, in supercells of 120 to 224 sites, with the screened hybrid HSE06, r²SCAN with 1/ε∞ of exact exchange (DD-r²SCAN), the middle-range hybrid HISS and plain r²SCAN. Each has its own band edges and its own curves, along the line between the two charges' minima. A small v is a vacancy. These missed their lab check: 20 in HSE06, mostly in GaN, were too large by 0.17 eV on average (53% of their mean), as an offset and not a factor, though changes within a host were good to 28%."], "members": [{"member": "P_Ge–v_Ge", "note": "Its own record has further notes."}, {"member": "C_Ge–P_Ge", "note": "Its own record has further notes."}]}, {"quantity": "the classical barrier to capturing a hole, in eV, where the level is in the gap and the curves give one under 2.5", "methods_and_checks": ["DFT, in supercells of 120 to 224 sites, with the screened hybrid HSE06, r²SCAN with 1/ε∞ of exact exchange (DD-r²SCAN), the middle-range hybrid HISS and plain r²SCAN. Each has its own band edges and its own curves, along the line between the two charges' minima. A small v is a vacancy. These missed their lab check: half of 16 in HSE06 were 0.12 to 2.3 eV where the measured activation energy is under 0.09, so a high one doesn't show that the real capture is slow."], "members": [{"member": "P_Ge–v_Ge", "note": "Its own record has further notes. HSE06's, DD-r²SCAN's and HISS's rest on an extended curve.", "HSE06": 0.05}, {"member": "C_Ge–P_Ge", "note": "Its own record has further notes. HSE06's is 0.4 to 0.7, by where the extension begins. DD-r²SCAN's, HISS's and r²SCAN's rest on an extended curve. In HSE06 the range of the hole's barrier includes an extension from a point at which two orbitals seem to mix, which tends to be too high."}]}]}